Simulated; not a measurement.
{"formula": "Ge3SeS2", "space_group": "P2_1/m", "property": "Seebeck coefficient against doping and temperature", "of": {"carriers": "electrons"}, "method": {"name": "Boltzmann equation at a constant relaxation time, on HSE06's bands with spin–orbit coupling, as our own script fitted them to its levels and r²SCAN's", "program": "The DFT code and BoltzTraP2 26.3.1", "known_error": "In our tests on 16 doped crystals with gaps under 1 eV in r²SCAN, it missed 66 measured coefficients by 20 μV/K in the median, and nine in ten by under 70. Our checks add no k-points between the lines that a note describes, so a value can occasionally be off by several times what they show, above all where many bands cross near an edge, as in a supercell."}, "notes": ["Each mass is that of one parabolic band with as many electrons and the same conductivity or Seebeck coefficient. Those are of the electrons alone, and count the undoped crystal's own among them.", "The values without an axis are for grains of all orientations side by side. In so low a symmetry the axes are the conductivity's principal ones, which are found anew at each doping and temperature.", "While one sign of carrier conducts, the coefficient depends on how the relaxation time changes with energy, and not on its length. The second set of values has scattering in proportion to the density of states, which in doped crystals missed measurements by more, nearly always falling short, and sometimes had the wrong sign.", "Doping only moves the Fermi level in the static crystal's bands, which is crude at 10²¹ per cm³. Phonon drag and polarons are left out, and whether the crystal can be so doped or so heated isn't calculated."], "caution": "Some of these results are doubtful; see the notes after them.", "structure": {"cell": {"a": 5.785, "b": 3.664, "c": 12.435, "beta": 98.87}, "sites": [["Ge", "2e", 0.1215, 0.25, 0.1519], ["Ge", "2e", 0.255, 0.25, 0.4931], ["Ge", "2e", 0.3393, 0.25, 0.8312], ["Se", "2e", 0.5227, 0.25, 0.2841], ["S", "2e", 0.7333, 0.25, 0.9491], ["S", "2e", 0.9478, 0.25, 0.6117]], "relaxed_in": "r²SCAN+rVV10", "starting_structure": "a calculated one from the Alexandria database"}, "values": {"net_doping_per_cm3": [1e+18, 1e+19, 1e+20, 1e+21], "seebeck_coefficient_microvolt_per_K": {"300 K": [-380, -197, -77, -57], "600 K": [-508, -316, -164, -99], "900 K": [-560, -416, -245, -133]}, "seebeck_coefficient_with_scattering_by_density_of_states_microvolt_per_K": {"300 K": [-315, -132, -28, -11], "600 K": [-415, -222, -64, -1], "900 K": [-459, -291, -114, -15]}, "seebeck_coefficient_by_axis_microvolt_per_K": {"best conducting": {"300 K": [-374, -191, -86, -59], "600 K": [-500, -322, -161, -100], "900 K": [-560, -409, -232, -132]}, "second": {"300 K": [-387, -205, -71, -45], "600 K": [-515, -309, -161, -83], "900 K": [-556, -412, -243, -117]}, "third": {"300 K": [-377, -192, -65, -82], "600 K": [-516, -325, -192, -137], "900 K": [-576, -463, -300, -174]}}, "conductivity_over_relaxation_time_1e18_per_ohm_m_s": {"300 K": [0.13, 1.2, 10, 61], "600 K": [0.1, 1.0, 8.8, 58], "900 K": [0.093, 0.82, 7.5, 55]}, "conductivity_over_relaxation_time_by_axis_1e18_per_ohm_m_s": {"best conducting": {"300 K": [0.18, 1.7, 15, 81], "600 K": [0.14, 1.4, 13, 76], "900 K": [0.12, 1.1, 10, 71]}, "second": {"300 K": [0.16, 1.5, 13, 73], "600 K": [0.14, 1.4, 11, 70], "900 K": [0.12, 1.1, 9.7, 65]}, "third": {"300 K": [0.039, 0.37, 2.7, 28], "600 K": [0.031, 0.31, 2.6, 28], "900 K": [0.032, 0.28, 2.7, 28]}}, "undoped_seebeck_coefficient_microvolt_per_K": {"600 K": -413, "900 K": -280}, "undoped_seebeck_coefficient_with_scattering_by_density_of_states_microvolt_per_K": {"600 K": -603, "900 K": -352}, "undoped_seebeck_coefficient_by_axis_microvolt_per_K": {"best conducting": {"600 K": -373, "900 K": -271}, "second": {"600 K": -516, "900 K": -318}, "third": {"600 K": -214, "900 K": -182}}, "undoped_conductivity_over_relaxation_time_1e18_per_ohm_m_s": {"600 K": 0.0011, "900 K": 0.035}, "undoped_conductivity_over_relaxation_time_by_axis_1e18_per_ohm_m_s": {"best conducting": {"600 K": 0.0015, "900 K": 0.047}, "second": {"600 K": 0.0014, "900 K": 0.045}, "third": {"600 K": 0.00041, "900 K": 0.014}}, "undoped_carriers_of_each_sign_per_cm3": {"600 K": 7800000000000000.0, "900 K": 3e+17}, "fermi_level_above_the_conduction_band_bottom_eV": {"300 K": [-0.05, 0.02, 0.15, 0.36], "600 K": [-0.16, -0.04, 0.12, 0.34], "900 K": [-0.32, -0.14, 0.06, 0.31]}, "conductivity_mass_in_electron_masses": {"300 K": [0.22, 0.23, 0.28, 0.46], "600 K": [0.27, 0.28, 0.32, 0.48], "900 K": [0.34, 0.34, 0.38, 0.51]}, "seebeck_mass_in_electron_masses": {"300 K": [0.41, 0.43, 0.58, 1.9], "600 K": [0.56, 0.58, 0.75, 1.8], "900 K": [0.84, 0.85, 1.0, 1.7]}, "highest_power_factor_over_relaxation_time_1e10_W_per_m_K2_s": {"300 K": 20, "600 K": 57, "900 K": 97}, "doping_at_that_power_factor_per_cm3": {"300 K": 9e+20, "600 K": 1e+21, "900 K": 1e+21}, "seebeck_coefficient_at_that_power_factor_microvolt_per_K": {"300 K": -60, "600 K": -99, "900 K": -133}, "with_a_coefficient_of_at_least_100_microvolt_per_K": {"highest_power_factor_over_relaxation_time_1e10_W_per_m_K2_s": {"300 K": 6.1, "600 K": 57}, "doping_at_that_power_factor_per_cm3": {"300 K": 6e+19, "600 K": 1e+21}, "seebeck_coefficient_at_that_power_factor_microvolt_per_K": {"300 K": -101, "600 K": -101}}, "gap_of_these_bands_eV": 0.88}, "ground_state": {"method": "r²SCAN+rVV10", "program": "dft", "energy_above_hull_meV_per_atom": 64, "magnetic_order": "none"}, "notes_on_the_results": {"notes": ["The bands are r²SCAN's, corrected by a fit to HSE06's own levels at 38 k-points. Near the edges the fit misses a point that is left out of it by about 6 meV, on average.", "The bands have a gap of 0.88 eV, against a gap of 0.61 eV in r²SCAN with spin–orbit coupling. HSE06 was made self-consistent on a thin k-mesh, which can widen a narrow gap by about 0.05 eV.", "The sums count the calculated bands' states within 1.2 eV of the band edges, with BoltzTraP2's limit on the Fermi function's argument (fd._FD_XMAX) set to 60. For the second set, our script finds the mean squared velocity at each energy in bins of 0.005 meV, on up to eight randomly shifted k-meshes.", "BoltzTraP2 interpolated the bands from 4,472 k-points that symmetry leaves distinct, and misses further points near the edges by about 1 meV. The crystal's lattice planes lie up to 12.3 Å apart, so each k-point near a band edge was put on a line of 16 across the zone, at right angles to those planes. As a check, the sums were repeated with lines of half as many, and with a Fourier series that is smoother from one line to the next, each time with other random shifts. That changes the given tables of Seebeck coefficients and conductivities by 3% or less, with a coefficient's size taken as at least 86 μV/K and at most 500.", "The undoped crystal's own electrons and holes change the coefficient by 10 μV/K or more up to 10¹⁸ per cm³ at 900 K, and the second set's often at heavier doping and lower temperature too. Those values hang on the gap, and on giving electrons and holes the same relaxation time.", "The undoped values hang on the gap, and the coefficient above all on the assumption that electrons and holes have the same relaxation time. At 600 K they hold only for a perfect crystal, since a real one's defects can outnumber so few carriers. At 300 K so few carriers cross the gap that they aren't given.", "The highest power factor is sought among the dopings of 10¹⁷ to 10²¹ per cm³ that give the coefficient the carriers' own sign, and leave the Fermi level within 0.5 eV of the gap. At 600 and 900 K it is still rising at one of those limits. At 300 and 600 K its coefficient is under 100 μV/K in size, so the carriers' own conduction of heat would leave a poor thermoelectric.", "The remaining notes are on the crystal's structure and ground state.", "At its size, the gap in r²SCAN+rVV10 is typically 20 to 40% too narrow, by our tests, and can be under half the real one."]}, "run_times": {"this_property": ["r²SCAN single point, 2 runs (12 atoms): 9 s (40 k-points) and 20 s (144 k-points) on 4 vCPUs (AMD EPYC).", "r²SCAN single point with band energies (12 atoms, 100 k-points, bands at 148 k-points): 15 s on 16 vCPUs (AMD EPYC).", "r²SCAN single point with band energies, 2 runs (12 atoms, 100 k-points): 17 s (bands at 22 k-points) and 17 s (bands at 30 k-points) on 4 vCPUs (AMD EPYC).", "r²SCAN+SOC single point with band energies, 11 runs (12 atoms, 70 k-points): from 13 s (bands at 8 k-points) to 46 s (bands at 88 k-points) on 16 vCPUs (AMD EPYC), summing to 5.2 min.", "Gaussian-process model of a hybrid's correction to the bands, 3 runs: 1 to 2 s each on 4 vCPUs (Intel Xeon), summing to 5 s.", "HSE06+SOC single point with band energies, 2 runs (12 atoms, 18 k-points, light settings): 92 s (bands at 12 k-points) and 2.0 min (bands at 18 k-points) on 16 vCPUs (AMD EPYC).", "r²SCAN+SOC single point with band energies, 38 runs (12 atoms, 70 k-points): from 72 s (bands at 103 k-points) to 5.7 min (bands at 104 k-points) on 16 vCPUs (Intel Xeon), summing to 71 min.", "BoltzTraP2, band interpolation and Boltzmann transport, 3 runs (12 atoms, 8 bands): from 84 s (2,244 irreducible k-points) to 5.6 min (4,472 irreducible k-points) on 16 vCPUs, summing to 9.7 min.", "Together these used 24 vCPU-hours."]}}